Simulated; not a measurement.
{"formula": "Ru2CuAl3", "space_group": "Cmmm", "property": "electric field gradients and quadrupole couplings", "method": {"name": "r²SCAN", "program": "dft", "known_error": "In our tests on 74 crystals, 83 quadrupole couplings of various elements lay typically 10% from the measured ones, and within 25% four times in five, though small ones can be far off."}, "notes": ["The gradients are for atoms at rest. Vzz is the tensor's principal value of largest size. A coupling is the size of eQVzz/h, for the isotope's tabulated quadrupole moment Q (Stone, IAEA, INDC(NDS)-0833, 2021). A site's number counts its element's sites in the structure's order."], "caution": "Some of these results are doubtful; see the notes after them.", "values": {"sites": {"Ru": {"Vzz_1e21_V_per_m2": 1.07, "asymmetry": 0.57, "isotope": "101Ru", "quadrupole_coupling_size_MHz": 11.9, "highest_NQR_line_MHz": 3.37}, "Cu": {"Vzz_1e21_V_per_m2": 4.79, "asymmetry": 0.03, "Vzz_axis": "along c", "isotope": "63Cu", "quadrupole_coupling_size_MHz": 25.5, "highest_NQR_line_MHz": 12.8}, "Al1": {"Vzz_1e21_V_per_m2": 2.55, "asymmetry": 0.66, "isotope": "27Al", "quadrupole_coupling_size_MHz": 9.04, "highest_NQR_line_MHz": 2.53}, "Al2": {"Vzz_1e21_V_per_m2": -1.17, "asymmetry": 0.96, "isotope": "27Al", "quadrupole_coupling_size_MHz": 4.16, "highest_NQR_line_MHz": 1.11}}}, "structure": {"cell": {"a": 4.127, "b": 12.504, "c": 3.049}, "sites": [["Ru", "4i", 0, 0.3411, 0], ["Cu", "2a", 0, 0, 0], ["Al", "2c", 0.5, 0, 0.5], ["Al", "4j", 0, 0.1737, 0.5]], "relaxed_in": "r²SCAN", "starting_structure": "a calculated one from the Alexandria database"}, "ground_state": {"method": "r²SCAN", "program": "dft", "energy_above_hull_meV_per_atom": 0, "magnetic_order": "none"}, "notes_on_the_results": {"notes": ["By Löwdin's projections, Cu's d orbitals hold 9.69 electrons, and dxy + dx²−y² − (dxz + dyz)/2 − dz² is −0.04, with z along the axis of Vzz. These counts move charge from anions to cations, so they compare only between sites with like neighbours, and to about 0.03 electron. A positive imbalance makes Vzz more positive, but uneven p orbitals, which aren't counted, often outweigh it.", "At Ru, Al1 and Al2, a coarser mesh of k-points may change the gradient by up to a quarter, or by 0.04 × 10²¹ V/m² where it is small.", "Where the asymmetry is near 1, Vzz's sign and axis say little."]}, "run_times": {"this_property": ["r²SCAN single point with electric field gradients (6 atoms, 5,100 k-points): 15 s on 16 vCPUs (AMD EPYC).", "r²SCAN single point with electric field gradients (6 atoms, 2,496 k-points): 27 s on 4 vCPUs (AMD EPYC).", "r²SCAN single point (6 atoms, 1,080 k-points): 20 s on 4 vCPUs (AMD EPYC).", "Together these used 7.1 vCPU-minutes."]}}